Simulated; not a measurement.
{"formula": "Ti3GaC", "space_group": "Pmmn", "property": "Bader charges", "method": {"name": "r²SCAN, with Bader's analysis of the density", "program": "our DFT code", "known_error": "In our tests on over 100 crystals, our DFT code's and VASP's mean charges of an element differed by 0.01 e in the median, and by about 0.3 e at most, in perchlorates, where our DFT code's match a calculation with all the electrons."}, "notes": ["Sites are numbered by element in the order of the structure's list, and are given only where an element's atoms differ by 0.05 e or more.", "A Bader charge is not an oxidation state: in a salt it's usually smaller, and in an alloy it also counts how the atoms share the space.", "Our own script averages the atoms' charges, and gives any maximum of the density on a bond between two like atoms of a non-metal or metalloid to those atoms.", "Electrons between the atoms, as in an electride, count as an atom's unless the density has a maximum there.", "The remaining notes are on the crystal's structure and ground state.", "r²SCAN can give a metal moments that are too large, or that the real one lacks, and can choose the wrong order."], "caution": "The crystal's structure or ground state is in some doubt; see the notes after the results.", "structure": {"origin_choice": 2, "cell": {"a": 3.082, "b": 4.291, "c": 10.64}, "sites": [["Ti", "2a", 0.25, 0.25, 0.0574], ["Ti", "2a", 0.25, 0.25, 0.7824], ["Ti", "2b", 0.25, 0.75, 0.4719], ["Ga", "2a", 0.25, 0.25, 0.3137], ["C", "2b", 0.25, 0.75, 0.0779]], "relaxed_in": "r²SCAN", "starting_structure": "a calculated one from the Alexandria database"}, "values": {"mean_charges_e": {"Ti": 1.17, "Ga": -1.45, "C": -2.05}, "charges_of_unlike_sites_e": {"Ti1": 1.52, "Ti2": 1.37, "Ti3": 0.61}, "mean_basin_volumes_Å3": {"Ti": 11.5, "Ga": 22.5, "C": 13.3}}, "ground_state": {"method": "r²SCAN", "program": "our DFT code", "energy_above_hull_meV_per_atom": 89, "magnetic_order": "antiferromagnetic"}, "notes_on_the_results": {"notes": ["The remaining notes are on the crystal's structure and ground state.", "The crystal lies 89 meV per atom above another structure of this formula, one from OQMD in space group Cmcm.", "In its magnetic order, a distortion shifts atoms by up to 0.03 Å, which is averaged out in the structure that is given."]}, "run_times": {"this_property": ["Our DFT code, r²SCAN single point with Bader charges (20 atoms, 324 k-points, spin-polarised): 2.1 min on 16 vCPUs (Intel Xeon)."]}}